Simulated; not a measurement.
{"formula": "Pd3Ag5", "space_group": "Cmmm", "property": "relaxed structure and formation energy", "method": {"name": "r²SCAN", "program": "dft", "known_error": "On alloys and other crystals with few anions or none in our tests, it missed measured formation enthalpies by 0.05 eV per atom and volumes by 1.5% on average. Its competing phases and elements may have used any of our builds. Put on one zero, their energies agreed within 0.13 meV per atom in nine of ten, but about one magnetic run in fifty ended in another state."}, "notes": ["A learned potential took the relaxation's first steps, and DFT finished it. No distortion of lower symmetry was looked for, except any that an order of spins or orbitals brings, so the crystal may be unstable against one.", "The hull is built from a list of measured and predicted phases of these elements, in the same method. Most of those were relaxed by a learned potential and then loosely by DFT, which in a few left the potential's cell as it was.", "In our tests the cohesive energies of 22 transition metals missed by 0.4 eV per atom on average, and a compound carries its elements' errors in proportion.", "The states at the Fermi level are averaged over about 0.1 eV.", "A label such as Pd1 counts that element's sites, in the structure's order.", "The formation energy is relative to fcc Pd (ferromagnetic in r²SCAN, unlike the real metal; the moments lower that metal by about 10 meV per Pd atom) and fcc Ag.", "Our list of phases has no other structure of this formula, so none was compared."], "values": {"formation_energy_eV_per_atom": -0.071, "energy_above_hull_meV_per_atom": 4, "cohesive_energy_eV_per_atom": 3.4, "band_gap_eV": 0.0, "states_at_fermi_level_per_eV_per_atom": 0.28, "unenhanced_sommerfeld_coefficient_mJ_per_K2_per_mol_of_atoms": 0.66, "density_g_per_cm3": 10.94, "volume_Å3_per_atom": 16.29, "magnetic_order": "none", "dimensions_of_bonding": 3, "is_polar": false, "nearest_neighbours_Å": {"Pd–Ag": 2.81, "Ag–Ag": 2.83}, "neighbours": {"Pd1": "8 Ag (4 at 2.81 and 4 at 2.83 Å) and 4 Pd at 2.88 Å [cuboctahedron]", "Pd2": "10 Ag at 2.81 to 2.87 Å and 2 Pd at 2.88 Å [cuboctahedron]", "Ag1": "8 Ag (4 at 2.83 and 4 at 2.86 Å) and 4 Pd at 2.87 Å [cuboctahedron]", "Ag2": "6 Pd at 2.83 Å and 6 Ag (2 at 2.83 and 4 at 2.87 Å) [cuboctahedron]", "Ag3": "6 Pd (4 at 2.81 and 2 at 2.85 Å) and 6 Ag (2 at 2.86 and 4 at 2.87 Å) [cuboctahedron]"}, "lowest_mixture_of_other_formulas": [{"formula": "Pd4Ag5", "space_group": "C2/m", "share_of_atoms": 0.643, "formation_energy_eV_per_atom": -0.076, "structure_is_from": "Alexandria"}, {"formula": "PdAg3", "space_group": "P4/mmm", "share_of_atoms": 0.357, "formation_energy_eV_per_atom": -0.075, "structure_is_by_analogy": true}], "energy_above_that_mixture_meV_per_atom": 4}, "structure": {"cell": {"a": 7.892, "b": 8.112, "c": 4.071}, "sites": [["Pd", "2a", 0, 0, 0], ["Pd", "4j", 0, 0.2511, 0.5], ["Ag", "2b", 0.5, 0, 0], ["Ag", "4e", 0.25, 0.25, 0], ["Ag", "4h", 0.2458, 0, 0.5]], "relaxed_in": "r²SCAN", "before_relaxation": {"source": "a calculated one from the Alexandria database", "space_group": "Cmmm", "cell": {"a": 8.111, "b": 8.189, "c": 4.063}, "sites": [["Pd", "2a", 0, 0, 0], ["Pd", "4j", 0, 0.2487, 0.5], ["Ag", "2b", 0.5, 0, 0], ["Ag", "4e", 0.25, 0.25, 0], ["Ag", "4h", 0.2468, 0, 0.5]]}}, "notes_on_the_results": {"notes": ["The relaxed crystal is itself among the listed phases, one from Alexandria.", "No lower state came from starting with parallel spins."]}, "run_times": {"relaxation_and_ground_state": ["The learned potential PET-MAD, first guess at the structure, which DFT may not use (8 atoms): 11 s on 4 vCPUs (AMD EPYC).", "r²SCAN single point, 5 runs (8 atoms): from 8 s (250 k-points, light settings) to 19 s (700 k-points) on 4 vCPUs (AMD EPYC), summing to 64 s.", "r²SCAN relaxation, 2 runs (8 atoms): 8 s (300 k-points, 6 steps) and 15 s (700 k-points, 5 steps) on 16 vCPUs (AMD EPYC).", "r²SCAN single point with band energies (8 atoms, 350 k-points, bands at 274 k-points): 12 s on 16 vCPUs (AMD EPYC).", "Together these used 14 vCPU-minutes."]}}